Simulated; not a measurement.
{"formula": "Rb2GeCl2F4", "space_group": "C2/m", "property": "relaxed structure and formation energy", "method": {"name": "r²SCAN", "program": "dft", "known_error": "On oxides and halides in our tests, it missed measured formation enthalpies by 0.07 eV per atom and volumes by 1% on average. Its competing phases and elements may have used any of our builds. Put on one zero, their energies agreed within 0.13 meV per atom in nine of ten, but about one magnetic run in fifty ended in another state."}, "notes": ["A learned potential took the relaxation's first steps, and DFT finished it. No distortion of lower symmetry was looked for, except any that an order of spins or orbitals brings, so the crystal may be unstable against one.", "The hull is built from a list of measured and predicted phases of these elements, in the same method. Most of those were relaxed by a learned potential and then loosely by DFT, which in a few left the potential's cell as it was.", "The formation energy is relative to bcc Rb, diamond Ge, Cl₂ molecules and F₂ molecules.", "Our list of phases has no other structure of this formula, so none was compared.", "The gap of a halide in r²SCAN is typically 25 to 35% too narrow, by our tests."], "structure": {"cell": {"a": 11.847, "b": 6.133, "c": 5.125, "beta": 93}, "sites": [["Rb", "4i", 0.3603, 0, 0.3488], ["Ge", "2a", 0, 0, 0], ["Cl", "4i", 0.1783, 0, 0.8326], ["F", "8j", 0.0461, 0.2106, 0.2262]], "relaxed_in": "r²SCAN", "before_relaxation": {"source": "a calculated one from the Alexandria database", "space_group": "C2/m", "cell": {"a": 11.944, "b": 6.232, "c": 5.3, "beta": 92.38}, "sites": [["Rb", "4i", 0.3584, 0, 0.3389], ["Ge", "2a", 0, 0, 0], ["Cl", "4i", 0.1784, 0, 0.8343], ["F", "8j", 0.0461, 0.2113, 0.2221]]}}, "values": {"formation_energy_eV_per_atom": -2.491, "energy_above_hull_meV_per_atom": 54, "cohesive_energy_eV_per_atom": 3.77, "band_gap_eV": 5.22, "gap_is_direct": false, "least_direct_gap_eV": 5.37, "density_g_per_cm3": 3.49, "volume_Å3_per_atom": 20.66, "magnetic_order": "none", "dimensions_of_bonding": 3, "is_polar": false, "nearest_neighbours_Å": {"Ge–F": 1.8, "Ge–Cl": 2.32, "Rb–F": 2.92}, "neighbours": {"Rb": "6 F (2 at 2.92, 2 at 2.98 and 2 at 3.66 Å), 4 Cl (2 at 3.23, 1 at 3.32 and 1 at 3.37 Å) and 1 Rb at 3.58 Å [2 more F at 3.96 Å]", "Ge": "4 F at 1.80 Å and 2 Cl at 2.32 Å [GeF₄Cl₂ octahedron]", "Cl": "1 Ge at 2.32 Å and 4 Rb (2 at 3.23, 1 at 3.32 and 1 at 3.37 Å)", "F": "1 Ge at 1.80 Å and 3 Rb (1 at 2.92, 1 at 2.98 and 1 at 3.66 Å)"}, "shortest_distances_of_other_pairs_Å": {"Rb–Ge": 3.96}, "lowest_mixture_of_other_formulas": [{"formula": "Rb2GeF6", "space_group": "P-3m1", "share_of_atoms": 0.667, "formation_energy_eV_per_atom": -3.003, "structure_is_from": "the Materials Project"}, {"formula": "Rb2GeCl6", "space_group": "Fm-3m", "share_of_atoms": 0.333, "formation_energy_eV_per_atom": -1.628, "structure_is_by_analogy": true}], "energy_above_that_mixture_meV_per_atom": 54}, "notes_on_the_results": {"notes": ["No moments survive from a start with parallel spins.", "The band gap is indirect, from the zone-boundary point k = (1, 0, 0) to Γ. The least direct gap lies at Γ. Here k is in the reciprocal axes of the conventional cell."]}, "run_times": {"relaxation_and_ground_state": ["The learned potential PET-MAD, first guess at the structure, which DFT may not use (9 atoms): 11 s on 4 vCPUs (AMD EPYC).", "r²SCAN single point, 2 runs (9 atoms): 15 s (243 k-points) and 17 s (48 k-points, spin-polarised) on 4 vCPUs (Intel Xeon).", "r²SCAN relaxation (9 atoms, 48 k-points, 6 steps): 12 s on 4 vCPUs (Intel Xeon).", "r²SCAN single point with band energies, 2 runs (9 atoms, 48 k-points): 10 s (bands at 20 k-points) and 17 s (bands at 104 k-points) on 4 vCPUs (Intel Xeon).", "Together these used 5.5 vCPU-minutes."]}}